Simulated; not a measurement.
{"reaction": "[In(C₂O₄)(H₂O)₄]⁺ + C₂O₄²⁻ ⇌ [In(C₂O₄)₂(H₂O)₂]⁻ + 2 H₂O", "what": "Binding of C₂O₄²⁻, to give In(III) with 2 × oxalate, at a net charge of −1", "ligand": {"name": "oxalate", "as_a_neutral_molecule": "C₂H₂O₄", "SMILES_without_its_movable_protons,_and_with_its_donors_numbered": "[O-:1]C(=[O:2])C([O-:3])=[O:4]"}, "about": "An equilibrium in water at 25 °C and infinite dilution, of the sort that decides what wet etches, cleans and polishes dissolve and keep in solution. A complex here has one central atom, and is given in its lowest form found, with whatever number of bound waters that has. Ions and ligands are crossed to fill series, so many of these species would really precipitate, polymerise or react further, or form too slowly to be seen, and none of that is considered.", "series": ["Binding of C₂O₄²⁻, to give M(III) with 2 × oxalate, at a net charge of −1", "Binding of L, with a charge of −2, to give In(III) with 2 × L, at a net charge of −1", "Binding of C₂O₄²⁻, to give In(III) with n × oxalate, at a net charge of +3 − 2n"], "method": {"solvent": "There are two models of the water, both inside a continuum. The fuller one gives each solute 12 explicit outer waters, beyond any that are bound to its centre. The other has no outer waters. The continuum has no hydrogen bonds, and hydrates small or highly charged ions too weakly, so without outer waters a reaction that neutralises charge is often too favourable by many powers of ten.", "structures": "The learned potential OrbMol-v2, with a cheap continuum and corrections from DFT, searched the number of bound waters, the donors, the protons' places, the shape and the conformation. The lowest forms were then relaxed in B3LYP-D4 by PySCF, in C-PCM water with SMD's radii, with def2-SVP on H to F, def2-TZVP on heavier atoms (less the main groups' f functions), and diffuse functions on N, chalcogens and halogens. They were ranked by their free energy in ωB97M-V, the main method, less 8 kJ/mol for each bound water, which is our estimate of its gain from outer waters. The lowest was given outer waters, as were any close second and any likely form with one or two more bound waters, which may last only among outer ones. The lowest of those was then taken, by that method and the potential's vibrations, or by DFT's own where those were in doubt. It's used in every method. The model with no outer waters uses the form from which that cluster was begun, which needn't be its own lowest. Except under its clusters, a species is described below as it is with no outer waters.", "outer_waters": "The learned potential searched about 250 arrangements of the outer waters on that form, and B3LYP-D4 relaxed the whole of the likeliest cluster in which the solute keeps its protons and ligands. Its vibrations are from one-sided differences of DFT's forces, less the potential's estimate of their anharmonic error. A solute X has the chemical potential of X(H₂O)₁₂, less that of (H₂O)₁₂ at a twelfth of the liquid's concentration. One minimum so stands for the liquid's many arrangements. Bound waters may come off as it relaxes, which leaves more than 12 outer ones, and those further ones are subtracted at water's own chemical potential. The solute's conformation isn't searched again among the waters, so it may keep an inner hydrogen bond that they would really open. A free ligand, or an ion with only water's ligands, usually has the mean of two or three independent searches. Any CCSD(T) value with outer waters is ωB97M-V's, plus what CCSD(T) changes in the reaction without them, in which each proton is for this counted as H₃O⁺ less H₂O. There is none if a species has another form among the waters.", "free_energies": "All methods share the terms for nuclear motion: a rigid rotor with B3LYP-D4's unscaled harmonic vibrations, from differences of its forces, with Grimme's free-rotor entropy for modes under about 100 cm⁻¹. Small imaginary wavenumbers, which waters' nearly free turns often give, count as real. The terms include the spin's multiplicity and the symmetry number, which for a complex and its clusters is that of its donors on the nearest ideal polyhedron, halved if it's chiral and its ligand isn't. A linear complex has the whole molecule's, if that is larger. Other forms, conformers and orbital degeneracy aren't counted. Solutes are at 1 mol/L, and water is the pure liquid.", "energies": "Final energies are single points by PySCF, in the def2-TZVPD basis with density fitting, in SMD's continuum of water at 25 °C, with SMD18's radii for Br and I and at least 2 Å for each metal. Elements past Kr have def2's scalar-relativistic core potentials, and there is no other relativity, no spin–orbit coupling and no counterpoise correction. The second continuum is C-PCM, with 1.2 times the van der Waals radii (1.32 Å for H, and at least 2.4 Å for metals) and no surface tensions. The values in a vacuum are on the same structures. There most ions with two or more negative charges don't bind their last electrons, which only the basis holds in. CCSD(T) is a composite estimate of its basis limit in a vacuum, with ωB97M-V's solvation energy added: Hartree–Fock in quadruple zeta, MP2's correlation extrapolated from triple and quadruple zeta (both by PySCF), and Psi4's DLPNO-CCSD(T) less its local MP2 in triple zeta, with its normal cut-offs, but for a tight one on pairs and looser ones on triples. The bases are jun-cc-pV(n+d)Z for H, B to F and Al to Cl, cc-pwCVnZ for the d block, and aug-cc-pwCVnZ less its highest diffuse shell for the heavier p block, with core potentials from Cu on. The d block's outer cores and the heavier p block's d shells are correlated, and other cores are frozen. On 14 small reactions of ours, the local approximation was 0.014 eV (0.6% of their mean size) from canonical CCSD(T) on average, and at most 0.04 eV (3%), and bound every complex a little too weakly.", "water": "With outer waters, a water molecule's chemical potential is the step from (H₂O)₁₂ to (H₂O)₁₃, by the means of about 16 searches of each. Without them, it's that of one molecule in the continuum, at 55.34 mol/L.", "properties": "Charges, spins and Wiberg's bond orders are of ωB97M-V's orbitals in SMD, in intrinsic atomic orbitals that are built on the free atoms' Hartree–Fock orbitals. The frontier levels are that calculation's too, where the lowest empty one is often a diffuse state, and the dipole is about the centre of mass.", "tests": "Of 464 species that were searched again with twice the starts, 13 came out over 14 kJ/mol lower with outer waters, which is 2.5 powers of ten in a constant, and 13 as much higher. The largest fall was 25 kJ/mol. Of 925 searches of outer waters on ions that had several, 1 ended over 25 kJ/mol above their middle one, or the lower of two. Such a stray is left out, but wouldn't be noticed in a complex with a ligand, which nearly always has only one. In 189 reactions with no outer waters, ωB97M-V/def2-QZVPPD was 2.9 kJ/mol from the main method on average (4.2% of their free energies' mean size). In 189 reactions with no outer waters, ωB97M-V by Psi4 was 0.9 kJ/mol from the main method on average (1.3% of their free energies' mean size).", "runs": "The runs below include those on rival forms, whose warnings needn't apply to the forms that are used."}, "results": [{"model": "with 12 outer waters", "equation": "[In(C₂O₄)(H₂O)₄]⁺ + C₂O₄²⁻ ⇌ [In(C₂O₄)₂(H₂O)₂]⁻ + 2 H₂O", "known_error": "Against 553 binding constants that were measured, or follow from measured constants, ωB97M-V's values with 12 outer waters were 2.5 powers of ten off on average (50% of their mean size), with a mean error of +1.8. The other methods' average misses were: PBE0-D3(BJ) 3.3, r²SCAN-D4 2.9, CCSD(T) 2.5 (on 131). Between like-charged cases that differ only in the ion or the ligand, the 2741 changes were off by 67% of their measured mean size, and 92% of the 1754 of a power of ten or more had the right sign. Within one oxidation state, the 2708 changes were off by 67% of their measured mean size, and 92% of the 1736 of a power of ten or more had the right sign. The check of ωB97M-V, whose marks were 2 powers of ten, 50% and 85%, was missed. For the 172 with a ligand that we class, like this one, as binding by two donors, the mean error was +2.3, with a standard deviation of 1.8. For the 7 with this case's charges, the mean error was +0.3, with a standard deviation of 2.8. For the 17 with this ion, the mean error was +0.4, with a standard deviation of 2.4. For the 9 with this ligand, the mean error was +1.9, with a standard deviation of 1.5.", "scatter": "Independent searches of one solute's outer waters scatter by about 6 kJ/mol, which here is a standard deviation of about 1.5 in the value.", "log₁₀ K of binding": {"ωB97M-V": 4.4, "PBE0-D3(BJ)": 3.5, "r²SCAN-D4": 2.5, "CCSD(T)": 5.8}, "agreement": "The 4 methods agree in sign, and span 3.3, or 75% of ωB97M-V's value. They share the structures and the model of the water, whose errors aren't in that spread."}, {"model": "with no outer waters", "equation": "[In(C₂O₄)(H₂O)₄]⁺ + C₂O₄²⁻ ⇌ [In(C₂O₄)₂(H₂O)₂]⁻ + 2 H₂O", "known_error": "Against 553 binding constants that were measured, or follow from measured constants, ωB97M-V's values with no outer waters were 9.3 powers of ten off on average (185% of their mean size), with a mean error of +9.3. The other methods' average misses were: PBE0-D3(BJ) 10.0, r²SCAN-D4 10.1, LC-ωPBE-D3(BJ) 10.4, CCSD(T) 9.1 (on 188). Between like-charged cases that differ only in the ion or the ligand, the 2741 changes were off by 121% of their measured mean size, and 93% of the 1754 of a power of ten or more had the right sign. Within one oxidation state, the 2708 changes were off by 120% of their measured mean size, and 93% of the 1736 of a power of ten or more had the right sign. The check of ωB97M-V, whose marks were 2 powers of ten, 50% and 85%, was missed. For the 172 with a ligand that we class, like this one, as binding by two donors, the mean error was +9.8, with a standard deviation of 4.6. For the 7 with this case's charges, the mean error was +9.1, with a standard deviation of 3.3. For the 17 with this ion, the mean error was +11.2, with a standard deviation of 5.1. For the 9 with this ligand, the mean error was +8.8, with a standard deviation of 1.9.", "log₁₀ K of binding": {"ωB97M-V": 17.5, "PBE0-D3(BJ)": 17.2, "r²SCAN-D4": 17.4, "LC-ωPBE-D3(BJ)": 17.7, "CCSD(T)": 18.9}, "agreement": "The 5 methods agree in sign, and span 1.7, or 10% of ωB97M-V's value. They share the structures and the model of the water, whose errors aren't in that spread.", "in_another_continuum": {"ωB97M-V in C-PCM": 27.7}}], "free_energy's_parts_kJ_per_mol": {"ωB97M-V energy in a vacuum": -1162.3, "ωB97M-V SMD solvation": 1073.2, "B3LYP-D4 nuclear motion, with spin and symmetry": -10.9, "total with no outer waters": -100.0, "ωB97M-V change to the model with outer waters": 74.7, "total with 12 outer waters": -25.3}, "species": [{"species": "[In(C₂O₄)(H₂O)₄]⁺", "spin": "singlet", "coordination_number": 6, "shape": "octahedral", "opposite_each_other": ["H₂O and H₂O", "H₂O and carboxyl O of C₂O₄", "H₂O and carboxyl O of C₂O₄"], "bonds_to_the_centre": [{"donor": "carboxyl O of C₂O₄", "B3LYP-D4_lengths_Å": [2.144, 2.147], "ωB97M-V_bond_orders": [0.38, 0.38]}, {"donor": "H₂O", "B3LYP-D4_lengths_Å": [2.201, 2.207, 2.225, 2.231], "ωB97M-V_bond_orders": [0.32, 0.31, 0.3, 0.3]}], "ωB97M-V_charges_e": {"In": 1.71, "C₂O₄": -1.47, "H₂O, on average": 0.19}, "most_positive_proton": {"on": "O", "ωB97M-V_charge_e": 0.45, "B3LYP-D4_bond_length_Å": 0.974}, "ωB97M-V_levels_eV": {"highest filled": -10.132, "lowest empty": 0.003}, "ωB97M-V_dipole_D": 32.11, "ωB97M-V_SMD_solvation_energy_kJ_per_mol": -648.2, "CCSD_T1_diagnostic": 0.0157, "B3LYP-D4_zero_point_energy_kJ_per_mol": 328.7, "symmetry_number": 2, "searched": {"relaxations by the learned potential": 660, "constitutions ranked by DFT": 69, "forms that DFT began to relax": 16}, "other_forms": [{"form": "[In(C₂O₄)(H₂O)₅]⁺", "spin": "singlet", "shape": "capped trigonal prismatic", "donors": {"carboxyl O of C₂O₄": 2, "H₂O": 5}, "free_energy_above_it_with_no_outer_waters_kJ_per_mol": {"ωB97M-V": 8.7, "PBE0-D3(BJ)": 15.0, "r²SCAN-D4": 6.4, "LC-ωPBE-D3(BJ)": 17.0}}], "forms_compared_with_outer_waters": {"about": "Each is from its own search, and as DFT left it. Their free energies are by ωB97M-V and the learned potential's vibrations, and are unsure by about 10 kJ/mol. ", "forms": [{"form": "[In(C₂O₄)(H₂O)₄]⁺", "spin": "singlet", "shape": "octahedral", "donors": {"carboxyl O of C₂O₄": 2, "H₂O": 4}, "free_energy_kJ_per_mol": 0}, {"form": "[In(C₂O₄)(H₂O)₅]⁺", "spin": "singlet", "shape": "pentagonal bipyramidal", "donors": {"carboxyl O of C₂O₄": 2, "H₂O": 5}, "free_energy_kJ_per_mol": 23}]}, "its_clusters_with_outer_waters": [{"hydrogen_bonds_given_to_the_outer_waters": 8, "hydrogen_bonds_taken_from_them": 5, "ωB97M-V_charge_on_them_e": 0.49, "B3LYP-D4_bonds_to_the_centre_Å": {"carboxyl O of C₂O₄": [2.18, 2.186], "H₂O": [2.175, 2.196, 2.201, 2.207]}, "ωB97M-V_chemical_potential_less_that_with_no_outer_waters_kJ_per_mol": -56.0}]}, {"species": "C₂O₄²⁻", "spin": "singlet", "ωB97M-V_most_negative_donor's_charge_e": -0.78, "ωB97M-V_levels_eV": {"highest filled": -8.676, "lowest empty": 1.176}, "ωB97M-V_dipole_D": 0.0, "ωB97M-V_SMD_solvation_energy_kJ_per_mol": -932.7, "CCSD_T1_diagnostic": 0.0196, "B3LYP-D4_zero_point_energy_kJ_per_mol": 61.3, "symmetry_number": 4, "searched": {"relaxations by the learned potential": 176, "constitutions ranked by DFT": 1, "forms that DFT began to relax": 2}, "its_clusters_with_outer_waters": [{"hydrogen_bonds_given_to_the_outer_waters": 0, "hydrogen_bonds_taken_from_them": 8, "ωB97M-V_charge_on_them_e": -0.58, "ωB97M-V_chemical_potential_less_that_with_no_outer_waters_kJ_per_mol": -24.8}, {"hydrogen_bonds_given_to_the_outer_waters": 0, "hydrogen_bonds_taken_from_them": 8, "ωB97M-V_charge_on_them_e": -0.53, "ωB97M-V_chemical_potential_less_that_with_no_outer_waters_kJ_per_mol": -19.6}, {"hydrogen_bonds_given_to_the_outer_waters": 0, "hydrogen_bonds_taken_from_them": 8, "ωB97M-V_charge_on_them_e": -0.59, "ωB97M-V_chemical_potential_less_that_with_no_outer_waters_kJ_per_mol": -25.5}]}, {"species": "[In(C₂O₄)₂(H₂O)₂]⁻", "spin": "singlet", "coordination_number": 6, "shape": "distorted octahedral", "opposite_each_other": ["H₂O and carboxyl O of C₂O₄", "H₂O and carboxyl O of C₂O₄", "carboxyl O of C₂O₄ and carboxyl O of C₂O₄"], "bonds_to_the_centre": [{"donor": "carboxyl O of C₂O₄", "B3LYP-D4_lengths_Å": [2.154, 2.154, 2.168, 2.169], "ωB97M-V_bond_orders": [0.37, 0.36, 0.36, 0.36]}, {"donor": "H₂O", "B3LYP-D4_lengths_Å": [2.245, 2.249], "ωB97M-V_bond_orders": [0.28, 0.28]}], "ωB97M-V_charges_e": {"In": 1.63, "C₂O₄, on average": -1.49, "H₂O, on average": 0.17}, "most_positive_proton": {"on": "O", "ωB97M-V_charge_e": 0.442, "B3LYP-D4_bond_length_Å": 0.973}, "ωB97M-V_levels_eV": {"highest filled": -9.998, "lowest empty": 0.335}, "ωB97M-V_dipole_D": 22.68, "ωB97M-V_SMD_solvation_energy_kJ_per_mol": -446.1, "CCSD_T1_diagnostic": 0.017, "B3LYP-D4_zero_point_energy_kJ_per_mol": 266.1, "symmetry_number": 1.0, "searched": {"relaxations by the learned potential": 924, "constitutions ranked by DFT": 90, "forms that DFT began to relax": 15}, "other_forms": [{"form": "[In(C₂O₄)₂(H₂O)₃]⁻", "spin": "singlet", "shape": "pentagonal bipyramidal", "donors": {"carboxyl O of C₂O₄": 4, "H₂O": 3}, "free_energy_above_it_with_no_outer_waters_kJ_per_mol": {"ωB97M-V": 11.0, "PBE0-D3(BJ)": 18.5, "r²SCAN-D4": 9.4, "LC-ωPBE-D3(BJ)": 19.6}}], "B3LYP-D4_harmonic_wavenumbers_cm⁻¹": "31 38 44 61 79 88 98 104 114 124 133 147 157 213 241 258 285 324 348 358 359 473 492 494 494 530 534 579 580 630 637 783 784 855 856 896 897 1297 1304 1395 1407 1582 1586 1683 1684 1689 1695 3725 3728 3799 3801", "B3LYP-D4_atoms_Å": "In 0.000 0.000 0.000; O -1.436 1.402 0.818; C -2.671 1.071 0.672; O -3.632 1.731 1.064; C -2.934 -0.292 -0.070; O -1.886 -0.939 -0.450; O -4.092 -0.665 -0.248; O 0.535 -1.048 1.822; C 1.635 -0.669 2.370; O 2.106 -1.134 3.407; C 2.413 0.480 1.626; O 1.862 0.931 0.551; O 3.477 0.883 2.092; O 0.960 -1.653 -1.185; O 0.070 1.247 -1.865; H 0.694 -1.678 -2.121; H 1.932 -1.616 -1.188; H 0.798 1.026 -2.473; H -0.743 1.193 -2.397", "forms_compared_with_outer_waters": {"about": "Each is from its own search, and as DFT left it. Their free energies are by ωB97M-V and the learned potential's vibrations, and are unsure by about 10 kJ/mol. ", "forms": [{"form": "[In(C₂O₄)₂(H₂O)₂]⁻", "spin": "singlet", "shape": "octahedral", "donors": {"carboxyl O of C₂O₄": 4, "H₂O": 2}, "free_energy_kJ_per_mol": 0}, {"form": "[In(C₂O₄)₂(H₂O)₃]⁻", "spin": "singlet", "shape": "pentagonal bipyramidal", "donors": {"carboxyl O of C₂O₄": 4, "H₂O": 3}, "free_energy_kJ_per_mol": 1}]}, "its_clusters_with_outer_waters": [{"hydrogen_bonds_given_to_the_outer_waters": 4, "hydrogen_bonds_taken_from_them": 8, "ωB97M-V_charge_on_them_e": -0.11, "B3LYP-D4_bonds_to_the_centre_Å": {"carboxyl O of C₂O₄": [2.164, 2.18, 2.196, 2.203], "H₂O": [2.19, 2.195]}, "ωB97M-V_chemical_potential_less_that_with_no_outer_waters_kJ_per_mol": -22.7}], "the_first_cluster's_B3LYP-D4_atoms_Å": "In 0.000 0.000 0.000; O -1.811 0.862 0.911; C -2.912 0.301 0.597; O -4.029 0.655 0.999; C -2.797 -0.927 -0.373; O -1.609 -1.284 -0.667; O -3.816 -1.484 -0.803; O 0.508 -1.135 1.810; C 1.415 -0.633 2.550; O 1.822 -1.125 3.612; C 2.052 0.709 2.051; O 1.548 1.188 0.972; O 2.972 1.218 2.691; O 1.271 -1.275 -1.249; O -0.108 1.537 -1.562; H 0.740 -1.674 -1.990; H 2.023 -0.764 -1.674; H 0.756 2.019 -1.615; H -0.281 1.138 -2.470; O 3.203 -3.176 6.491; H 3.467 -2.276 6.202; H 2.458 -3.399 5.891; O -2.769 -3.189 -2.811; H -3.203 -2.627 -2.129; H -3.345 -3.135 -3.588; O -6.639 -1.385 -0.945; H -6.875 -0.715 -0.269; H -5.662 -1.408 -0.895; O -0.644 0.415 -3.883; H -0.050 0.689 -4.598; H -0.474 -0.551 -3.756; O -0.248 -2.231 -3.285; H 0.161 -2.811 -3.945; H -1.152 -2.606 -3.111; O 4.259 3.428 1.566; H 3.784 2.651 1.940; H 4.657 3.095 0.748; O 3.737 -0.568 5.518; H 4.606 -0.435 5.112; H 3.112 -0.634 4.760; O 1.060 -3.551 4.665; H 1.221 -4.244 4.007; H 1.260 -2.706 4.196; O 2.394 2.533 -1.240; H 2.304 2.282 -0.294; H 2.735 3.439 -1.260; O -4.186 2.854 2.711; H -4.111 2.076 2.113; H -5.112 2.851 2.996; O -6.830 0.557 1.098; H -5.851 0.592 1.058; H -7.120 1.430 0.794; O 3.259 0.142 -2.296; H 3.227 0.159 -3.264; H 3.048 1.064 -2.014"}], "run_times": ["a search by a learned potential (OrbMol-v2, with a cheap continuum), with single points by B3LYP-D4 in C-PCM water in PySCF, 2 runs (25 atoms): 250 to 455 s each on 16 vCPUs (AMD EPYC, Intel Xeon).", "relaxation of the likeliest forms by B3LYP-D4 in C-PCM water, in PySCF, 4 runs (22 atoms): 379 to 1,121 s each on 8 vCPUs (AMD EPYC, Intel Xeon).", "a search by a learned potential (OrbMol-v2, with a cheap continuum), with single points and forces by B3LYP-D4 in C-PCM water in PySCF, 4 runs (25 to 28 atoms): 313 to 966 s each on 16 vCPUs (AMD EPYC, Intel Xeon).", "a search by a learned potential (OrbMol-v2, with a cheap continuum), with single points by B3LYP-D4 in C-PCM water in PySCF, 2 runs (3 to 6 atoms): 18 to 52 s each on 8 vCPUs (AMD EPYC).", "relaxation of the likeliest forms by B3LYP-D4 in C-PCM water, in PySCF, 2 runs (3 to 6 atoms): 17 to 27 s each on 4 vCPUs (AMD EPYC).", "vibrations by B3LYP-D4 in C-PCM water, in PySCF, 2 runs (3 to 6 atoms): 5 to 36 s each on 4 vCPUs (AMD EPYC).", "def2-TZVPD single points in PySCF, in four functionals in SMD water, and in ωB97M-V also in C-PCM and a vacuum, 10 runs (3 to 22 atoms): 11 to 995 s each on 4 vCPUs (AMD EPYC, Intel Xeon).", "vibrations by B3LYP-D4 in C-PCM water, in PySCF, 4 runs (19 to 22 atoms): 376 to 757 s each on 16 vCPUs (AMD EPYC).", "a search of outer waters by a learned potential (OrbMol-v2, with a cheap continuum), 7 runs (42 to 58 atoms): 415 to 1,360 s each on 32 vCPUs (AMD EPYC, Intel Xeon).", "relaxation with outer waters by B3LYP-D4 in C-PCM water, in PySCF, 6 runs (42 to 58 atoms): 591 to 2,362 s each on 16 vCPUs (AMD EPYC, Intel Xeon).", "def2-TZVPD single points in PySCF, in three functionals in SMD water, 4 runs (55 to 58 atoms): 835 to 1,253 s each on 32 vCPUs (AMD EPYC).", "vibrations with outer waters by B3LYP-D4 in C-PCM water, in PySCF, 9 runs (42 to 55 atoms): 1,340 to 2,099 s each on 32 vCPUs (AMD EPYC, Intel Xeon).", "def2-TZVPD single points in PySCF, in three functionals in SMD water, 3 runs (42 atoms): 539 to 714 s each on 16 vCPUs (AMD EPYC).", "relaxation of the likeliest forms by B3LYP-D4 in C-PCM water, in PySCF, 2 runs (25 atoms): 199 to 631 s each on 16 vCPUs (AMD EPYC).", "def2-TZVPD single points in PySCF, in four functionals in SMD water, and in ωB97M-V also in C-PCM and a vacuum, 7 runs (19 to 25 atoms): 417 to 1,063 s each on 8 vCPUs (AMD EPYC, Intel Xeon).", "relaxation with outer waters by B3LYP-D4 in C-PCM water, in PySCF (58 atoms): 1,529 s on 32 vCPUs (AMD EPYC)."]}